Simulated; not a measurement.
{"title": "A matched pair for the selective deposition of HfO₂: Hf(NMe₂)₄, with SiMe₂(NMe₂)₂ as the inhibitor, on Ru(0001) and on HfO₂", "precursor": "Hf(NMe₂)₄ [tetrakis(dimethylamido)hafnium]", "inhibitor": "SiMe₂(NMe₂)₂ [bis(dimethylamino)dimethylsilane]", "co-reactant": "H₂O [water]", "series": ["Selective deposition: Hf(NMe₂)₄ [tetrakis(dimethylamido)hafnium], after SiMe₂(NMe₂)₂ [bis(dimethylamino)dimethylsilane], on two surfaces. The first is each member in turn, and the second is amorphous HfO₂ with 6.7 OH per nm²", "Selective deposition: each precursor, after SiMe₂(NMe₂)₂ [bis(dimethylamino)dimethylsilane], on two surfaces. The first is bare Ru(0001), and the second is amorphous HfO₂ with 6.7 OH per nm²", "Selective deposition: Hf(NMe₂)₄ [tetrakis(dimethylamido)hafnium], after each inhibitor, on two surfaces. The first is bare Ru(0001), and the second is amorphous HfO₂ with 6.7 OH per nm²"], "method": "Plane-wave PAW DFT, on periodic slabs. Learned potentials quenched any glass and proposed the poses and paths, and r²SCAN+rVV10 refined the lowest, so it gives the structures, bond lengths and charges. The other functionals' energies are single points on those structures, with hybrids only where the slab has a gap. A lower pose or path may exist, and only a few sorts of first reaction were searched. On a layer those were up to three sorts at what is left of the surface, and one attack on the inhibitor.", "known_errors": "Such calculations failed our test of whether they predict a measured selectivity. A kinetic rule, which we fixed beforehand, turned their energies into a call of growth on one surface, on the other, or with no selectivity. It was right for 22 of 50 published cases (44%), where always saying “no selectivity” is right for 25. Of the 25 selective cases it got 6 and had 3 backwards, and it called 9 of the other 25 selective. Where all the functionals agreed it was right for 19 of 38. On 24 further cases it got 11, as does that same guess. This tests the slabs, the energies and that rule together, and says nothing of any one energy's accuracy. The simpler comparisons of rates that are given here weren't tested themselves, and neither they nor the methods' agreement should be read as a forecast of whether or where a film grows. Each surface is one small, ideal patch, which is taken to stay as it is. A rate is that of the most reactive site that was found, however scarce, so a face with few such sites can seem as reactive as one with many. Steps, grain boundaries, dirt, later reactions, the precursor's decomposition in the gas and the growth of nuclei are left out, so a ratio of first steps' rates isn't a film's selectivity. This method's transition states missed our check against measurements: r²SCAN+rVV10 put 18 of 19, mostly of small molecules on silicon and metals, lower against the gas than experiments do, and was off by 0.38 eV on average (76% of their mean size, or 3.7 decades in a rate at 250 °C), and rev-vdW-DF2 by 0.30 eV (59%). A second check judged r²SCAN+rVV10's mean errors by pass marks that we fixed beforehand. Its measurements are mostly of small molecules, and its desorptions mostly of weakly bound ones, near 200 K. The 55 free-energy barriers to desorption from metals were 22% off, mostly too high, which passes, but is no better than guessing one value for all (rev-vdW-DF2 was 30% off, mostly too low, and misses). Without Au and Ag r²SCAN+rVV10's error is 32%, which would miss. The 31 on bare oxides and graphite were 18% off, which passes (rev-vdW-DF2 was 29% off, and misses). The 20 prefactors of desorption were 1.5 decades off, mostly too high, which only just passes, but is no better than guessing one value for all. The 16 free-energy barriers to a first reaction on metals were 26% off, mostly too low, which misses (rev-vdW-DF2 was 26% off, mostly too low, and misses). The 14 free-energy barriers to a layer's decomposition on metals were 51% off, mostly too high, which misses, and is no better than guessing one value for all (rev-vdW-DF2 was 50% off, and misses). The worst was four times too high, in a perfect layer that left its fragments no free site, and 3 more layers gave no value. The 10 chances that a precursor reacts at a collision were 4.2 decades off, too high in 8, which misses, and is no better than guessing one value for all (rev-vdW-DF2 was 4.0 decades off, too high in 8, and misses). About half of those references are our estimates from the dose that saturates a face, whereas the calculation is for its best site. The 12 chances that H₂ or CH₄ reacts at a collision with a metal were 1.6 decades off, too high in 12, which passes (rev-vdW-DF2 was 1.0 decades off, too high in 10, and passes). The 43 full layers' densities were 27% off, which misses. On metals the outcome was right for 42 of 43 molecules that react on heating, and 18 of 27 that leave whole, which misses. Another 5 of its slowest cases hadn't ended. No rate was checked for a precursor of Mo, Ru or Hf, on a native oxide, or for any precursor on a layer.", "definitions": "Energies are electronic ones, in eV, with no zero-point term. A binding energy, a top and a reaction energy count from the surface and the molecule apart, and are negative where they lie lower. A reaction's top is its highest saddle, or what stands in for one, and its products may lie higher still. Its barrier is that top above the whole molecule's bound state, as it's given. No barrier was searched between that state and the gas or a path's start, so the desorption barrier is taken as the binding's size. A reaction's values are those of the site where its path was followed, and its product may lie lower at another. A table of the fastest reaction's rates takes each method's own fastest at each temperature. But on a layer each reaction's way in from the gas was followed too, and gives the top where it's the harder step. A layer's loss counts from the intact layer, with any co-reactant apart. It's that of one of the better-held molecules, so a weaker one may go sooner, and the last ones later. A method that has no value for it is given r²SCAN+rVV10's in the fates. Those and the uptakes are a freshly dosed layer's, before any co-reactant. A star marks what is bound to the surface, and ·H a molecule or ligand that has taken up a hydrogen.", "rates": {"about": "Rates are by transition-state theory, from each named method's energies on r²SCAN+rVV10's structures, with a value for each temperature. The spread is the range of the methods' logarithms. rev-vdW-DF2 and optB88-vdW are close kin, so their agreement shows little. Gases are ideal, with their translation, rigid rotation, symmetry number and spin. Calculated vibrations are r²SCAN+rVV10's harmonic ones, of the whole molecule and of the surface's light atoms that it engages. A small imaginary one counts as real, and any under 50 cm⁻¹ is raised to that. Estimated vibrations come from a rule of ours, which turns a gas's rigid motions into soft vibrations and is fitted to calculated ones, so their prefactors are only typical ones. On 919 calculated states, most of them outside that fit, it misses the free energy's thermal part by 12% on average (about 13-fold in a rate at 280 °C), and by far more with bulky ligands, so it's shifted to match a like calculated state where there is one. For a bulky precursor that is bonded or reacting on an insulator's layer, that shift instead comes from fits of ours to how tightly its structure is held, made on about 4,000 calculated states. With each face left out in turn, they miss those states' thermal part by 5% on average (about threefold in a rate at 250 °C). They're less sure in the most crowded states, and at a top that is no saddle. On a conductor's layer the same fits are used, and are less sure, since they were made on insulators. They're corrected there by half of their mean miss on the clean face, for that precursor or else for others. Every site is taken to cover 0.2 nm², to match the calculated one, to ignore its neighbours and to trap each molecule that strikes it while it's empty. Desorption follows from that by detailed balance. “At once” marks a constant over kT/h, about 10¹³ s⁻¹, where this theory fails and no spread is given. A reaction's rate is how fast an unreacted site is converted for good, if that were its only reaction. A product can fall back until its by-product leaves, or until a further step uses it up, which is assumed to take a second. Only the time that a site spends unreacted is counted, so a rate can exceed that step's. A reaction with no barrier, whose product lies below the bound molecule, is taken straight from the gas, with no wait as that molecule, so its rate is an upper limit. A layer's group that leaves as a molecule counts as lost only once it's in the gas. An H atom that splits off an arriving molecule on a metal is assumed not to return. The rate includes the wait for a molecule, so it can't exceed the collisions, and methods that all reach that limit may still differ on the barrier. Tunnelling, other conformers and a weakly bound molecule's free gliding are left out, so the spread isn't the whole error. These are single steps on an ideal face, and not rates of growth.", "celsius": [150, 250, 350], "pressures_Pa": {"precursor": 10, "inhibitor": 100, "co-reactant": 100}}, "surfaces": {"Ru(0001)": {"is": "bare Ru(0001)", "work_function_eV": {"r²SCAN+rVV10": 5.15}}, "HfO₂": {"is": "amorphous HfO₂ with 6.7 OH per nm²", "note": "This is one patch of 1.2 nm² of one glass, whose sites differ from each other and from other patches'.", "slab's_band_edges_from_the_vacuum_eV": {"r²SCAN+rVV10": {"highest_filled": -5.69, "lowest_empty": -1.4}, "HSE06-D3(BJ)": {"highest_filled": -6.39, "lowest_empty": -1.07}}}}, "precursor_on_the_clean_surfaces": {"Ru(0001)": {"cell": "1.01 nm², 64 atoms before the gas, 3×3 k-points and 510 eV", "doubts": ["Some of these results are doubtful; see the notes after them."], "whole_molecule": {"held_by": "3 bonds between its Hf and the face's Ru and 3 bonds between its N and the face's Ru", "shortest_distances_Å": {"its Hf to the face's Ru": 2.85, "its N to the face's Ru": 2.22}, "its_most_stretched_bond": "Hf–N, by 5%", "bader_charge_of_the_bound_molecule_e": 0.01, "binding_energy_eV": {"r²SCAN+rVV10": -4.0, "rev-vdW-DF2": -3.24, "optB88-vdW": -3.21, "spread": "0.79 eV (20%)"}, "vibrations": "calculated", "desorption": {"log10_rate_constant_per_second": {"r²SCAN+rVV10": [-23.9, -14.8], "rev-vdW-DF2": [-14.8, -2.5], "optB88-vdW": [-14.5, -7.2, -2.3]}}}, "fastest_reaction_by_r²SCAN+rVV10_at_250_C": {"equation": "Hf(NMe₂)₄ → C₈H₂₃HfN₄* + H*, by C–H scission", "doubts": ["Some of these results are doubtful; see the notes after them."], "sort": "scission of one of its C–H bonds", "lengths_at_its_top_Å": {"C–H, parting": 1.52}, "bader_charge_of_the_gas's_atoms_at_its_end_e": -0.48, "reaction_energy_eV": {"r²SCAN+rVV10": -4.51, "rev-vdW-DF2": -3.7, "optB88-vdW": -3.55, "spread": "0.96 eV (21%)"}, "vibrations": "calculated", "notes_on_the_results": {"doubts": ["On its path the molecule comes near its periodic image, so the values include that contact."]}}, "other_reactions": [{"equation": "Hf(NMe₂)₄ → Hf(NMe₂)₃* + NMe₂*", "doubts": ["Some of these results are doubtful; see the notes after them."], "r²SCAN+rVV10": {"reaction_energy_eV": -3.94}, "notes_on_the_results": {"doubts": ["At 250 °C its product mostly falls back.", "On its path the molecule comes near its periodic image, so the values include that contact."]}}], "notes_on_the_results": {"doubts": ["The bound molecule comes within 2.8 Å of its periodic image, so its energy includes that contact."]}}, "HfO₂": {"cell": "1.19 nm², 105 atoms before the gas, 1×1 k-points and 540 eV", "doubts": ["Some of these results are doubtful; see the notes after them."], "whole_molecule": {"held_by": "1 bond between its Hf and the face's O, 1 bond between its N and the face's Hf and 1 hydrogen bond between its N and the face's H", "shortest_distances_Å": {"its Hf to the face's O": 2.13, "its N to the face's Hf": 2.33, "its N to the face's H": 1.88}, "its_most_stretched_bond": "Hf–N, by 11%", "bader_charge_of_the_bound_molecule_e": 0.07, "binding_energy_eV": {"r²SCAN+rVV10": -2.19, "rev-vdW-DF2": -1.83, "optB88-vdW": -2.14, "HSE06-D3(BJ)": -2.18, "ωB97M-V": -2.24, "spread": "0.41 eV (19%)"}, "vibrations": "calculated", "desorption": {"log10_rate_constant_per_second": {"r²SCAN+rVV10": [-2.5, 2.2, 5.5], "rev-vdW-DF2": [1.7, 5.7, 8.3], "optB88-vdW": [-1.9, 2.7, 5.9], "HSE06-D3(BJ)": [-2.4, 2.3, 5.5], "ωB97M-V": [-3.2, 1.7, 5.0], "spread": [4.9, 4.0, 3.3]}}}, "fastest_reaction_by_r²SCAN+rVV10_at_250_C": {"equation": "O–H* + Hf(NMe₂)₄ → O–Hf(NMe₂)₃* + HNMe₂", "doubts": ["Some of these results are doubtful; see the notes after them."], "sort": "exchange of its NMe₂ with the face's O–H", "lengths_at_its_top_Å": {"O–H, parting": 1.1, "H–N, forming": 1.5, "Hf–O, forming": 2.56}, "desorption_barrier_of_the_by_product_eV": {"r²SCAN+rVV10": 1.08, "rev-vdW-DF2": 0.94, "optB88-vdW": 1.08, "HSE06-D3(BJ)": 0.92}, "vibrations": "calculated and estimated", "notes_on_the_results": {"doubts": ["Another proposed path, which might be lower, came to nothing in DFT."]}}, "other_reactions": [{"equation": "Hf(NMe₂)₄ → HfC₈H₂₄N₄(H)*, with what it took from the face in brackets", "no_result": "DFT followed it, but its top, its product or its rate was unsound, so its values are left out. As calculated it wasn't clearly faster than those that are given, though it might be."}, {"equation": "Hf(NMe₂)₄ → Hf(NMe₂)₃* + NMe₂*", "no_result": "DFT followed it, but its top, its product or its rate was unsound, so its values are left out. As calculated it wasn't clearly faster than those that are given, though it might be."}], "notes_on_the_results": {"doubts": ["The face has rearranged under the bound molecule, in that 1 of its Hf–O bonds parted. The binding includes that, and no barrier to it was searched for."]}}}, "inhibitor_on_the_clean_surfaces": {"Ru(0001)": {"cell": "1.01 nm², 64 atoms before the gas, 3×3 k-points and 510 eV", "whole_molecule": {"held_by": "2 bonds between its N and the face's Ru", "shortest_distances_Å": {"its N to the face's Ru": 2.3}, "its_most_stretched_bond": "Si–N, by 4%", "bader_charge_of_the_bound_molecule_e": 0.05, "binding_energy_eV": {"r²SCAN+rVV10": -2.08, "rev-vdW-DF2": -1.63, "optB88-vdW": -1.66, "spread": "0.45 eV (22%)"}, "vibrations": "calculated", "desorption": {"log10_prefactor_per_second_at_250_C": 20.5, "log10_rate_constant_per_second": {"r²SCAN+rVV10": [-3.6, 1.0, 4.1], "rev-vdW-DF2": [1.7, 5.3, 7.8], "optB88-vdW": [1.4, 5.0, 7.5], "spread": [5.3, 4.3, 3.7]}}}, "fastest_reaction_by_r²SCAN+rVV10_at_250_C": {"equation": "SiMe₂(NMe₂)₂ → C₆H₁₇N₂Si* + H*, by C–H scission", "doubts": ["Some of these results are doubtful; see the notes after them."], "sort": "scission of one of its C–H bonds", "lengths_at_its_top_Å": {"C–H, parting": 1.42}, "bader_charge_of_the_gas's_atoms_at_its_end_e": -0.55, "reaction_energy_eV": {"r²SCAN+rVV10": -2.75, "rev-vdW-DF2": -2.23, "optB88-vdW": -2.15, "spread": "0.60 eV (22%)"}, "vibrations": "calculated", "log10_prefactor_per_second_at_250_C": 12.3, "notes_on_the_results": {"doubts": ["Its reaction energy is that of a lower form of the product, to which no way was calculated."]}}, "other_reactions": [{"equation": "SiMe₂(NMe₂)₂ → SiMe₂(NMe₂)* + NMe₂*", "r²SCAN+rVV10": {"reaction_energy_eV": -2.41}, "notes_on_the_results": {"doubts": ["At 250 °C its product mostly falls back."]}}]}, "HfO₂": {"cell": "1.19 nm², 105 atoms before the gas, 1×1 k-points and 540 eV", "whole_molecule": {"held_by": "1 bond between its N and the face's Hf", "shortest_distances_Å": {"its N to the face's Hf": 2.64}, "its_most_stretched_bond": "Si–N, by 5%", "bader_charge_of_the_bound_molecule_e": 0.03, "binding_energy_eV": {"r²SCAN+rVV10": -1.23, "rev-vdW-DF2": -0.95, "optB88-vdW": -1.27, "HSE06-D3(BJ)": -1.35, "ωB97M-V": -1.39, "spread": "0.44 eV (36%)"}, "vibrations": "calculated", "desorption": {"log10_prefactor_per_second_at_250_C": 19.9, "log10_rate_constant_per_second": {"r²SCAN+rVV10": [6.8, 9.3, 11.0], "rev-vdW-DF2": [10.1, 12.0, "at once"], "optB88-vdW": [6.4, 9.0, 10.7], "HSE06-D3(BJ)": [5.3, 8.1, 10.0], "ωB97M-V": [5.0, 7.8, 9.7], "spread": [5.1, 4.2, null]}}}, "fastest_reaction_by_r²SCAN+rVV10_at_250_C": {"equation": "O–H* + SiMe₂(NMe₂)₂ → O–SiMe₂(NMe₂)* + HNMe₂", "sort": "exchange of its NMe₂ with the face's O–H", "lengths_at_its_top_Å": {"O–H, parting": 1.02, "H–N, forming": 1.61, "Si–O, forming": 2.42}, "reaction_energy_with_the_by_product_in_the_gas_eV": {"r²SCAN+rVV10": -1.39, "rev-vdW-DF2": -1.27, "optB88-vdW": -1.4, "HSE06-D3(BJ)": -1.47, "ωB97M-V": -1.35, "spread": "0.20 eV (14%)"}, "desorption_barrier_of_the_by_product_eV": {"r²SCAN+rVV10": 0.76, "rev-vdW-DF2": 0.74, "optB88-vdW": 0.87, "HSE06-D3(BJ)": 0.85, "ωB97M-V": 0.75, "spread": "0.13 eV (17%)"}, "vibrations": "calculated", "log10_prefactor_per_second_at_250_C": 11.0}, "other_reactions": [{"equation": "SiMe₂(NMe₂)₂ → SiMe₂(NMe₂)* + NMe₂*", "doubts": ["Some of these results are doubtful; see the notes after them."], "r²SCAN+rVV10": {"reaction_energy_eV": -0.83}, "notes_on_the_results": {"doubts": ["At 250 °C its product mostly falls back.", "Its reaction energy is that of a lower form of the product, to which no way was calculated."]}}]}}, "inhibitor_layers": {"Ru(0001)": {"form": "a layer of SiC₆H₁₇N₂ from SiMe₂(NMe₂)₂, held by C–Ru and N–Ru bonds (SiMe₂(NMe₂)₂ → SiC₆H₁₇N₂* + ½ H₂)", "molecules_in_the_cell": 3, "molecules_per_nm2": 1.9, "height_Å": 5.5, "bonds_to_the_face": {"C–Ru": {"for_each_molecule": 1.7, "mean_Å": 2.22}, "N–Ru": {"for_each_molecule": 1.3, "mean_Å": 2.29}}, "share_of_the_face_hidden_from_above": 0.93, "widest_opening_from_above_Å": 1.3, "widest_opening_with_one_missing_Å": 5.4, "energy_of_adding_the_first_eV": {"r²SCAN+rVV10": -2.2, "rev-vdW-DF2": -1.79, "optB88-vdW": -1.77, "spread": "0.43 eV (20%)"}, "loss_by_heat": {"equation": "C₆H₁₇N₂Si* → CH₂* + C₅H₁₅N₂Si*", "doubts": ["Only the scission of one of each molecule's Si–C bonds was searched. Its other bonds may part far sooner.", "Some of these results are doubtful; see the notes after them."], "reaction_energy_eV": {"r²SCAN+rVV10": -0.59, "rev-vdW-DF2": -0.53, "optB88-vdW": -0.32, "spread": "0.27 eV (46%)"}, "vibrations": "calculated and estimated", "log10_rate_of_crossing_its_top_per_molecule_per_second": {"r²SCAN+rVV10": [10.8, 11.1, 11.4], "rev-vdW-DF2": [10.8, 11.2, 11.4], "optB88-vdW": [8.9, 9.6, 10.1], "spread": [1.9, 1.6, 1.3]}, "notes_on_the_results": {"doubts": ["By r²SCAN+rVV10 at 250 °C its product mostly falls back, so its rate of crossing is an upper limit on its decomposing by this path.", "In C₆H₁₇N₂Si* → CH₂* + C₅H₁₅N₂Si* nothing was followed to the gas. Its products were reached by no joined path, and may still lie far above their lowest places. So the molecule may decompose nearly as fast as it crosses that top.", "Its reaction energy is that of a lower form of the product, to which no way was calculated."]}}, "loss_by_H₂O": {"equation": "C₆H₁₇N₂Si* + H₂O → SiMe₂(NMe₂)₂ + OH*", "doubts": ["Some of these results are doubtful; see the notes after them."], "reaction_energy_with_the_by_product_in_the_gas_eV": {"r²SCAN+rVV10": 0.78, "rev-vdW-DF2": 0.56, "optB88-vdW": 0.63, "spread": "0.22 eV (28%)"}, "vibrations": "calculated", "log10_rate_per_molecule_per_second": {"r²SCAN+rVV10": [-1.4, -0.7, -0.3], "rev-vdW-DF2": [-3.0, -2.0, -1.3], "optB88-vdW": [-2.7, -1.8, -1.1], "spread": [1.6, 1.3, 1.0]}, "notes_on_the_results": {"doubts": ["The layer is crowded, in that its weakest molecule gains 1.4 eV less than a lone one in r²SCAN+rVV10. Any one molecule's loss can relieve that, so a fast loss may only thin the layer."]}}}, "HfO₂": {"form": "a layer of SiC₄H₁₂N from SiMe₂(NMe₂)₂, held by Si–O bonds, in place of some of the face's H (SiMe₂(NMe₂)₂ + H* → SiC₄H₁₂N* + C₂H₇N)", "molecules_in_the_cell": 2, "molecules_per_nm2": 1.7, "height_Å": 3.8, "bonds_to_the_face": {"Si–O": {"for_each_molecule": 1.0, "mean_Å": 1.63}}, "hydrogen_bonds": {"the face's O–H to its N": {"for_each_molecule": 1.0, "mean_Å": 1.73}}, "share_of_the_face_hidden_from_above": 0.65, "widest_opening_from_above_Å": 3.9, "widest_opening_with_one_missing_Å": 8.4, "face's_protons_left_in_the_cell": {"O–H": 6}, "energy_of_adding_the_first_eV": {"r²SCAN+rVV10": -1.39, "rev-vdW-DF2": -1.26, "optB88-vdW": -1.4, "HSE06-D3(BJ)": -1.47, "ωB97M-V": -1.35, "spread": "0.21 eV (15%)"}, "loss_by_heat": {"equation": "C₄H₁₂NOSi* + H* → C₄H₁₃NOSi", "note": "In r²SCAN+rVV10 its top is crossed far faster than this, and the rate is set by the escape of what leaves.", "reaction_energy_with_the_by_product_adsorbed_eV": {"r²SCAN+rVV10": 0.96, "rev-vdW-DF2": 1.02, "optB88-vdW": 0.99, "HSE06-D3(BJ)": 0.99, "ωB97M-V": 0.86, "spread": "0.16 eV (17%)"}, "reaction_energy_with_the_by_product_in_the_gas_eV": {"r²SCAN+rVV10": 2.64, "rev-vdW-DF2": 2.44, "optB88-vdW": 2.71, "HSE06-D3(BJ)": 2.67, "ωB97M-V": 2.68, "spread": "0.27 eV (10%)"}, "vibrations": "calculated", "log10_rate_per_molecule_per_second": {"r²SCAN+rVV10": [-11.4, -5.6, -1.7], "rev-vdW-DF2": [-9.0, -3.6, 0.0], "optB88-vdW": [-12.2, -6.2, -2.2], "HSE06-D3(BJ)": [-11.7, -5.9, -1.9], "ωB97M-V": [-11.9, -6.0, -2.0], "spread": [3.2, 2.6, 2.2]}}, "loss_by_H₂O": {"equation": "C₄H₁₂NOSi* + H₂O → C₄H₁₃NOSi + OH*", "note": "In r²SCAN+rVV10 its top is crossed far faster than this, and the rate is set by the escape of what leaves.", "reaction_energy_with_the_by_product_adsorbed_eV": {"r²SCAN+rVV10": -0.1, "rev-vdW-DF2": -0.01, "optB88-vdW": -0.12, "HSE06-D3(BJ)": -0.01, "ωB97M-V": -0.11, "spread": "0.11 eV (110%)"}, "reaction_energy_with_the_by_product_in_the_gas_eV": {"r²SCAN+rVV10": 0.99, "rev-vdW-DF2": 0.94, "optB88-vdW": 1.13, "HSE06-D3(BJ)": 1.14, "ωB97M-V": 1.01, "spread": "0.20 eV (20%)"}, "vibrations": "calculated", "log10_rate_per_molecule_per_second": {"r²SCAN+rVV10": [-3.0, -0.9, 0.6], "rev-vdW-DF2": [-2.5, -0.4, 0.9], "optB88-vdW": [-4.8, -2.3, -0.6], "HSE06-D3(BJ)": [-4.9, -2.4, -0.7], "ωB97M-V": [-3.3, -1.1, 0.4], "spread": [2.4, 2.0, 1.6]}}}}, "precursor_on_a_full_layer": {"Ru(0001)": {"note": "These take the layer as given, though r²SCAN+rVV10 doesn't show it to stay at 150 or 250 or 350 °C.", "cell": "1.57 nm², with 178 atoms in the slab and its layer, 2×2 k-points and a cutoff of 510 eV", "whole_molecule": {"held_by": "no bond or hydrogen bond, going by distances", "shortest_distances_Å": {"its Hf to an inhibitor's H": 3.22}, "height_of_its_Hf_above_the_undisturbed_layer's_highest_heavy_atom_Å": 2.1, "bader_charge_of_the_bound_molecule_e": 0.0, "binding_energy_eV": {"r²SCAN+rVV10": -0.74, "rev-vdW-DF2": -0.58, "optB88-vdW": -0.88, "spread": "0.30 eV (41%)"}, "vibrations": "estimated", "desorption": {"log10_rate_constant_per_second": {"r²SCAN+rVV10": [11.6, "at once", "at once"], "rev-vdW-DF2": ["at once", "at once", "at once"], "optB88-vdW": [9.9, 11.7, 12.9]}}}, "fastest_reaction_by_r²SCAN+rVV10_at_250_C": {"equation": "Hf(NMe₂)₄ → C₈H₂₃HfN₄* + H*, by C–H scission", "doubts": ["Some of these results are doubtful; see the notes after them."], "sort": "scission of one of its C–H bonds", "lengths_at_its_top_Å": {"C–H, parting": 1.65}, "vibrations": "estimated", "log10_prefactor_per_second_at_250_C": 10.4, "notes_on_the_results": {"doubts": ["By r²SCAN+rVV10 at 250 °C its H could return within a second, so its rate holds only if that H is carried off.", "The search moved inhibitors by up to 1.6 Å across the face, and the energies include that. No barrier to those moves was calculated, so the layer may block more than this shows."]}}}, "HfO₂": {"cell": "1.19 nm², with 139 atoms in the slab and its layer, 1×1 k-points and a cutoff of 540 eV", "not_searched": ["The clean face's reaction Hf(NMe₂)₄ → Hf(NMe₂)₃* + NMe₂* wasn't searched here."], "whole_molecule": {"held_by": "no bond or hydrogen bond, going by distances", "shortest_distances_Å": {"its Hf to an inhibitor's H": 3.09}, "height_of_its_Hf_above_the_undisturbed_layer's_highest_heavy_atom_Å": 0.4, "bader_charge_of_the_bound_molecule_e": 0.01, "binding_energy_eV": {"r²SCAN+rVV10": -0.91, "rev-vdW-DF2": -0.74, "optB88-vdW": -1.16, "HSE06-D3(BJ)": -1.03, "ωB97M-V": -1.04, "spread": "0.42 eV (46%)"}, "vibrations": "estimated", "desorption": {"log10_prefactor_per_second_at_250_C": 19.1, "log10_rate_constant_per_second": {"r²SCAN+rVV10": [9.6, 11.4, 12.7], "rev-vdW-DF2": [11.6, 13.0, "at once"], "optB88-vdW": [6.6, 9.0, 10.6], "HSE06-D3(BJ)": [8.2, 10.3, 11.7], "ωB97M-V": [8.0, 10.1, 11.6], "spread": [5.0, 4.0, null]}}}, "other_reactions": [{"equation": "Hf(NMe₂)₄ → HfC₈H₂₄N₄(H)*, with what it took from the face in brackets", "doubts": ["Some of these results are doubtful; see the notes after them."], "notes_on_the_results": {"doubts": ["At 250 °C its product mostly falls back.", "Its product has a HfC₈H₂₅N₄ with no bond to the face or the layer. Whether that would stay wasn't calculated."]}}, {"equation": "O–[C₄H₁₂NSi]* + Hf(NMe₂)₄ → O–Hf(NMe₂)₃* + [C₄H₁₂NSi]NMe₂, where the inhibitor's group is in square brackets", "doubts": ["Some of these results are doubtful; see the notes after them."], "r²SCAN+rVV10": {"reaction_energy_with_the_by_product_in_the_gas_eV": -0.34}, "notes_on_the_results": {"doubts": ["Its saddle wasn't followed down to the reactants and the products.", "Other bonds changed too, or an inhibitor was pushed up, and the energies include that."]}}]}}, "precursor_on_a_layer_with_one_molecule_missing": {"Ru(0001)": {"note": "These take the layer as given, though r²SCAN+rVV10 doesn't show it to stay at 150 or 250 or 350 °C.", "cell": "1.57 nm², with 152 atoms in the slab and its layer, 2×2 k-points and a cutoff of 510 eV", "not_searched": ["No further reaction was searched, since in the learned potential the precursor reacts freely with the face itself."], "whole_molecule": {"held_by": "no bond or hydrogen bond, going by distances", "shortest_distances_Å": {"its H to the face's Ru": 2.39}, "height_of_its_Hf_above_the_undisturbed_layer's_highest_heavy_atom_Å": 0.5, "bader_charge_of_the_bound_molecule_e": -0.06, "binding_energy_eV": {"r²SCAN+rVV10": -1.2, "rev-vdW-DF2": -1.01, "optB88-vdW": -1.35, "spread": "0.34 eV (28%)"}, "vibrations": "estimated", "desorption": {"log10_prefactor_per_second_at_250_C": 19.1, "log10_rate_constant_per_second": {"r²SCAN+rVV10": [6.2, 8.7, 10.3], "rev-vdW-DF2": [8.4, 10.5, 11.8], "optB88-vdW": [4.3, 7.2, 9.1], "spread": [4.1, 3.3, 2.7]}}}, "fastest_reaction_by_r²SCAN+rVV10_at_250_C": {"equation": "Hf(NMe₂)₄ → C₈H₂₃HfN₄* + H*, by C–H scission", "doubts": ["Some of these results are doubtful; see the notes after them."], "sort": "scission of one of its C–H bonds", "lengths_at_its_top_Å": {"C–H, parting": 1.42}, "reaction_energy_eV": {"r²SCAN+rVV10": -1.76, "rev-vdW-DF2": -1.31, "optB88-vdW": -1.47, "spread": "0.45 eV (26%)"}, "vibrations": "estimated", "log10_prefactor_per_second_at_250_C": 8.7, "notes_on_the_results": {"doubts": ["By r²SCAN+rVV10 at 250 °C its H could return within a second, so its rate holds only if that H is carried off.", "Its saddle wasn't followed down to the reactants and the products."]}}}, "HfO₂": {"cell": "1.19 nm², with 122 atoms in the slab and its layer, 1×1 k-points and a cutoff of 540 eV", "not_searched": ["The clean face's reaction Hf(NMe₂)₄ → Hf(NMe₂)₃* + NMe₂* wasn't searched here."], "whole_molecule": {"held_by": "hydrogen bonding of its N to the face's H", "shortest_distances_Å": {"its N to the face's H": 1.82}, "height_of_its_Hf_above_the_undisturbed_layer's_highest_heavy_atom_Å": -1.7, "bader_charge_of_the_bound_molecule_e": 0.08, "binding_energy_eV": {"r²SCAN+rVV10": -1.45, "rev-vdW-DF2": -1.22, "optB88-vdW": -1.71, "HSE06-D3(BJ)": -1.71, "ωB97M-V": -1.49, "spread": "0.49 eV (34%)"}, "vibrations": "estimated", "desorption": {"log10_prefactor_per_second_at_250_C": 19.1, "log10_rate_constant_per_second": {"r²SCAN+rVV10": [3.1, 6.2, 8.2], "rev-vdW-DF2": [5.9, 8.4, 10.1], "optB88-vdW": [0.1, 3.7, 6.2], "HSE06-D3(BJ)": [0.0, 3.7, 6.1], "ωB97M-V": [2.7, 5.8]}}}, "fastest_reaction_by_r²SCAN+rVV10_at_250_C": {"equation": "O–H* + Hf(NMe₂)₄ → O–Hf(NMe₂)₃* + HNMe₂", "doubts": ["Some of these results are doubtful; see the notes after them."], "sort": "exchange of its NMe₂ with the face's O–H", "lengths_at_its_top_Å": {"O–H, parting": 1.16, "H–N, forming": 1.38, "Hf–O, forming": 2.03}, "reaction_energy_with_the_by_product_in_the_gas_eV": {"r²SCAN+rVV10": -1.95, "rev-vdW-DF2": -1.66, "optB88-vdW": -2.05, "HSE06-D3(BJ)": -2.17, "ωB97M-V": -2.04, "spread": "0.51 eV (26%)"}, "vibrations": "estimated", "log10_prefactor_per_second_at_250_C": 8.1, "notes_on_the_results": {"doubts": ["Other bonds changed too, or an inhibitor was pushed up, and the energies include that."]}}, "other_reactions": [{"equation": "Hf(NMe₂)₄ → HfC₈H₂₄N₄(H)*, with what it took from the face in brackets, where the product has changes beyond this equation (1 more N–H bond formed with the surface's H)", "doubts": ["Some of these results are doubtful; see the notes after them."], "r²SCAN+rVV10": {"reaction_energy_eV": -3.18}, "notes_on_the_results": {"doubts": ["Other bonds changed too, or an inhibitor was pushed up, and the energies include that."]}}, {"doubts": ["Its top is a structure with a sum of its reacting bonds' lengths held where, in DFT's own scan along that, the force on its spring changed sign.", "Some of these results are doubtful; see the notes after them."], "r²SCAN+rVV10": {"reaction_energy_with_the_by_product_in_the_gas_eV": -0.28}, "notes_on_the_results": {"doubts": ["Its top is a constrained structure, and no saddle.", "Other bonds changed too, or an inhibitor was pushed up, and the energies include that."]}}, {"equation": "Hf(NMe₂)₄ → its products* (H–N formed)", "doubts": ["Some of these results are doubtful; see the notes after them."], "r²SCAN+rVV10": {"reaction_energy_eV": -2.06}, "notes_on_the_results": {"doubts": ["No barrier was found.", "At 250 °C its product mostly falls back.", "That nothing hinders its way from the gas is the learned potential's finding alone.", "Other bonds changed too, or an inhibitor was pushed up, and the energies include that."]}}]}}, "comparison": {"about": "These are calculated steps on ideal slabs, and no forecast of whether or where a film grows, even where the methods agree. A rule that we built on such steps called 22 of 50 published cases of selective deposition rightly (44%), where always saying “no selectivity” gets 25. What follows comes from the same states as the rates above. The precursor's uptake is how often an empty site gains it for at least a second. Where the bound molecule stays that long, every collision is assumed to count, less any that a calculated saddle before that state turns back. Otherwise it's the collisions times the chance of its likeliest reaction that leaves its central atom there. It has a range where a product can fall back or carry that atom off, or where the whole molecule, if it ignored its neighbours, would fill most sites but leaves within a second, as the further step that uses that state up takes a second or no time. Where r²SCAN+rVV10 has a by-product leave within that second, its calculated exit is the further step, and gives no range. By our own criterion the inhibitor stays where a lone molecule takes the layer's form within 100 s at 100 Pa, and then can't return to the gas within a second. A form that loses an H to a metal, or an acidic one to a bare metallic nitride's N or a metal's adsorbed O (whose hop to the metal is assumed), stays instead unless it's over 0.2 eV uphill in free energy, with that H adsorbed or gone as H₂ at 0.1 Pa, and always where we lack the H's energy. The layer is then taken to be complete, unless heat removes one of its molecules, or takes one over the top of a scission on a metal (other than a β hydrogen's), within a second, which may only thin it, and the precursor then has no rate. Nor has it where a form that wouldn't last crosses such a top, or loses one of two fragments other than H, sooner than it returns to the gas. Otherwise, where no form stays the surface is taken to be clean, though a few molecules may still break there, and where only another form does, whose layer wasn't calculated, the precursor has no rate. A layer is full by our own cut-off on what a further molecule gains, and a missing molecule's site is as it was before the inhibitor came. Further bonds, cross-links and reactions of a molecule's leftover ligands are left out, and only a few sorts of loss were searched. A form that has given off a by-product is assumed not to return, though on a hydroxylated oxide it might, by taking a neighbouring OH's proton.", "the_inhibitor's_fate": {"Ru(0001)": {"note": "These leave out a possible way of decomposing, which wasn't searched.", "r²SCAN+rVV10": ["thins or decomposes", "thins or decomposes", "thins or decomposes"], "rev-vdW-DF2": ["thins or decomposes", "thins or decomposes", "thins or decomposes"], "optB88-vdW": ["thins or decomposes", "thins or decomposes", "thins or decomposes"]}, "HfO₂": {"r²SCAN+rVV10": ["stays", "stays", "stays"], "rev-vdW-DF2": ["stays", "stays", "stays"], "optB88-vdW": ["stays", "stays", "stays"], "HSE06-D3(BJ)": ["stays", "stays", "stays"], "ωB97M-V": ["stays", "stays", "stays"]}}, "log10_of_the_precursor's_uptake_on_Ru(0001)_over_that_on_HfO₂": {"without the inhibitor": {"r²SCAN+rVV10": [0.0, 0.0, 0.0], "rev-vdW-DF2": [0.0, 0.0, 0.2], "optB88-vdW": [0.0, 0.0, 0.0], "spread": [0.0, 0.0, 0.2]}}, "at_250_C": {"the inhibitor": "By r²SCAN+rVV10, on Ru(0001) the inhibitor thins or decomposes, and on HfO₂ it stays. On Ru(0001) heat breaks up a better-held molecule of the layer in very roughly 10^-11 s (C₆H₁₇N₂Si* → CH₂* + C₅H₁₅N₂Si*, -0.6 eV), though its fragments may rejoin. What that leaves can differ from the calculated gap. On Ru(0001) H₂O removes a better-held molecule of the layer in about 10^1 s (C₆H₁₇N₂Si* + H₂O → SiMe₂(NMe₂)₂ + OH*, +0.8 eV), which may only thin it, as it's crowded. What that leaves can differ from the calculated gap. On HfO₂ H₂O removes a better-held molecule of the layer in about 10^1 s (C₄H₁₂NOSi* + H₂O → C₄H₁₃NOSi + OH*, +1.0 eV). What that leaves can differ from the calculated gap. On HfO₂ one more molecule would still lower the free energy, by about 0.7 eV, so a real layer may be denser, and may block better. On HfO₂ each of its molecules keeps a reactive group on its Si, whose further reactions are left out. The film's own surface is like HfO₂, so in this model further doses of the inhibitor would fare on the film as they do there.", "without the inhibitor": "By r²SCAN+rVV10, on Ru(0001) the precursor binds by 4.0 eV and stays, and is assumed to be taken up at every collision, which is an upper limit, as any barrier on its way in is left out. On HfO₂ the precursor is taken up by reacting (O–H* + Hf(NMe₂)₄ → O–Hf(NMe₂)₃* + HNMe₂), at about 10^4 s⁻¹. Its calculated uptake is within tenfold on the two by all 3 methods. It's over 1 s⁻¹ on both by all 3 methods."}}, "run_times": {"about": "Measured hours of all the calculations that this pair draws on, most of which other records share. A card is a GPU.", "programs": ["dft", "dft", "PET-MAD-S 1.6.0", "simple-dftd3 1.7"], "r²SCAN+rVV10": {"core_hours": 1833.05}, "rev-vdW-DF2": {"core_hours": 198.17}, "optB88-vdW": {"core_hours": 187.65}, "HSE06-D3(BJ)": {"core_hours": 99.77, "card_hours": 0.29}, "ωB97M-V": {"core_hours": 176.34, "card_hours": 0.7}, "searches, and other runs": {"core_hours": 779.37, "card_hours": 0.35}}}